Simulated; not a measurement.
{"formula": "CdAs", "space_group": "Pbca", "property": "vacancy", "of": {"defect": "Cd vacancy", "charge": 0}, "method": {"name": "r²SCAN supercell, relaxed in a fixed cell", "program": "dft", "known_error": "In 25 pure metals the vacancy's energy was 0.3 eV from the measured one on average and up to 1.1 eV off, and five vacancies other than O's in compounds with a gap were 0.2 to 1.1 eV too low; no alloy or metallic compound was checked, and of magnetic compounds only two oxides, whose O vacancies were 0.3 and 0.9 eV too high."}, "notes": ["It is in a supercell of 64 atoms that repeats every 12.1 Å.", "In the compound the chemical potential of Cd is at most its element's, and wherever it is lower, the vacancy costs less by as much.", "This functional tends to spread holes that may really be localised, with a distortion and a deep level, and no starting structure was made to localise a single one.", "Only the neutral defect was calculated, though in a crystal with a gap a charged one may cost less."], "caution": "Some of these results are doubtful; see the notes after them.", "structure": {"cell": {"a": 6.038, "b": 7.852, "c": 8.086}, "sites": [["Cd", "8c", 0.0456, 0.1301, 0.1383], ["As", "8c", 0.1331, 0.5648, 0.9047]], "relaxed_in": "r²SCAN", "starting_structure": "a calculated one from the Materials Project"}, "values": {"formation_energy_with_its_atom_put_in_its_element_eV": 1.31, "the_same_with_no_atom_moved_eV": 1.68, "element_as": "hcp Cd (space group P6_3/mmc)", "change_of_net_moment_muB": 0.0}, "ground_state": {"method": "r²SCAN", "program": "dft", "energy_above_hull_meV_per_atom": 11, "magnetic_order": "none"}, "notes_on_the_results": {"notes": ["Relaxing moves the nearest atoms: 4 As by between 0.14 Å inwards and 0.11 Å outwards; 1 Cd by 0.54 Å inwards.", "The crystal's gap in r²SCAN is 0.41 eV, and the vacancy leaves 2.0 holes in the valence band or near it. Electrons or holes crowd the band of so small a cell, and an estimate of that, 0.37 eV, has been taken off the energy. Even so, the vacancy's energy can lie 0.5 eV from a lone one's.", "A learned potential (PET-OMat) gave DFT its first guess, and found no other low minimum by pushing the atoms around this vacancy. From the undistorted crystal, DFT reached the same energy. Four further starting structures for DFT had a new bond between two of the vacancy's anions. Those gave no clearly lower form.", "The remaining notes are on the crystal's structure and ground state.", "In r²SCAN, a gap as narrow as this crystal's is often half the real one, or less."]}, "run_times": {"this_property": ["The learned potential PET-OMat, relaxations of a supercell with a vacancy (63 atoms, 1 defect position): 29 s on 16 vCPUs (AMD EPYC).", "r²SCAN relaxation in a fixed cell, 7 runs (2×2×2 k-mesh): from 76 s (63 atoms, 4 steps) to 1.8 min (63 atoms, 9 steps) on 16 vCPUs (AMD EPYC), summing to 10 min.", "r²SCAN single point, 14 runs (63 atoms): from 28 s (2×2×2 k-mesh) to 2.2 min (3×3×3 k-mesh) on 16 vCPUs, summing to 21 min.", "r²SCAN single point, 2 runs (16 atoms): 19 s (32 k-points) and 40 s (108 k-points) on 4 vCPUs (Intel Xeon).", "Together these used 8.7 vCPU-hours.", "Its runs, timed or not, include those on the perfect crystal, but not any shared ones behind its element's energy."]}}